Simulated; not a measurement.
{"material": "ScRh on GaAs(001)", "family": "metallic compounds on III–V and II–VI semiconductors", "design": {"semiconductor": "GaAs", "face": "(001)", "contact": "ScRh"}, "name": "ScRh on GaAs(001)", "semiconductor": "GaAs", "semiconductor_face": "(001)", "contact": "ScRh", "contact_structure": "relaxed from COD 2310892", "contact_space_group": "Pm-3m", "spin": "none, so any magnetic order is left out", "terminating_element": null, "segregated_element": null, "method": "Periodic cells of alternating semiconductor and contact, each with two interfaces and its own orientation of the contact, which takes the strain. The learned potential PET-MAD chose each cell's endings and arrangement. Our DFT code then relaxed all but the semiconductor's middle in r²SCAN (PAW, 480 eV). A barrier joins r²SCAN's Fermi level to the bulk's HSE06 band edges through the electrostatic potential in that middle, with spin–orbit coupling in the valence edge. It and the interface energy are means of the cell's two interfaces. The interface energy is against the bulk semiconductor and the strained contact, whose strain energy is the learned potential's, at the chemical potentials given, which are in the middle of any range that is left free, and against the pure element for any added atoms. That with no reservoir has each cell at the potentials that favour it least, of those that the two crystals allow. A relaxation has settled once its forces are under 0.12 eV/Å and the next step promises under 0.03 eV, or once they are under 0.35 eV/Å and two steps have gained under 0.03 eV.", "check_against_measurements": {"summary": "This method failed its comparison with measurements on such contacts. Against 47 published barriers of cleanly laid contacts on III–V crystals, nearly all pure metals and two on an antimony-covered face, it was 0.30 eV off (root mean square), and 0.19 eV too low on average. The difference between two contacts on one crystal was 0.22 eV off, which is worse than the 0.17 eV of predicting none, though the difference between two semiconductors under one metal did beat that. These compounds, the ordered alloys and interface energies are unchecked. So these values are this method's, and aren't known to be a real contact's.", "properties": {}}, "notes": ["with one cell, the barrier is that of the arrangement found, and another search could give a different one", "arsenic's chemical potential is against its layers as r²SCAN relaxed them, which lie much further apart than in grey arsenic", "every interface is clean and at 0 K; the search lets the outer 3 to 4 Å of each crystal mix, which for a reactive metal can take up most or all of the contact, as that may be only 11 Å thick", "the search is short and can miss the lowest arrangement, and the barriers have no image lowering or band bending", "the k-mesh is shifted to leave out the zone's centre, so states at a band's very edge aren't sampled; a negative barrier means that the Fermi level lies in the band, and its size is rough", "VASP supplied the band edges' small steps from the k-mesh to the true extrema, and the spin–orbit shift"], "caution": "Some of these results are doubtful; see the notes after them.", "electron_barrier_eV": 0.59, "hole_barrier_eV": 0.63, "hse06_band_gap_eV": 1.23, "interface_energy_J_per_m2": 0.55, "interface_energy_with_no_reservoir_J_per_m2": 1.52, "values_are": "means over the cells", "cells_without_a_result": 0, "barrier_standard_error_eV": 0.14, "barrier_standard_error_is": "from the 0.14 eV by which such a contact's cells usually scatter", "chemical_potentials_against_the_elements_eV": {"Ga": -0.45, "As": -0.45, "Sc": -1.09, "Rh": -1.09}, "cells": [{"contact_face": "(100)", "contact_strains_percent": [-1.2, -1.2], "area_angstrom2": 80.4, "formula": "As47Ga40Rh32Sc38", "electron_barrier_eV": 0.59, "hole_barrier_eV": 0.63, "interface_energy_J_per_m2": 0.55, "k_mesh": [4, 4, 1], "largest_force_eV_per_angstrom": 0.086, "relaxation_settled": true, "thickest_mixed_layer_angstrom": 0.7, "contact_atoms": 70, "contact_atoms_over_3.6_angstrom_from_the_semiconductors": 38, "structure_from_the_learned_potential": {"lattice_angstrom": [[4.01, 8.019, 0.0], [-8.019, 4.01, 0.0], [0.623, -5.164, 39.447]], "species": ["Sc", "Sc", "Sc", "Sc", "Sc", "Sc", "Sc", "Sc", "Rh", "Rh", "Rh", "Rh", "Rh", "Rh", "Rh", "Rh", "As", "Sc", "Sc", "Sc", "Sc", "Sc", "Sc", "Sc", "As", "As", "As", "As", "As", "Ga", "Ga", "Ga", "Ga", "Ga", "As", "As", "As", "As", "As", "Ga", "Ga", "Ga", "Ga", "Ga", "As", "As", "As", "As", "As", "Ga", "Ga", "Ga", "Ga", "Ga", "As", "As", "As", "As", "As", "Ga", "Ga", "Ga", "Ga", "Ga", "As", "As", "As", "As", "As", "Ga", "Ga", "Ga", "Ga", "Ga", "As", "As", "As", "As", "As", "Ga", "Ga", "Ga", "Ga", "Ga", "As", "As", "As", "As", "As", "Ga", "Ga", "Ga", "Ga", "Ga", "As", "As", "As", "As", "As", "Ga", "Ga", "Ga", "Ga", "Ga", "As", "As", "As", "As", "As", "Sc", "Sc", "Sc", "Sc", "Sc", "Sc", "Sc", "As", "Rh", "Rh", "Rh", "Rh", "Rh", "Rh", "Rh", "Rh", "Sc", "Sc", "Sc", "Sc", "Sc", "Sc", "Sc", "Sc", "Rh", "Rh", "Rh", "Rh", "Rh", "Rh", "Rh", "Rh", "Sc", "Sc", "Sc", "Sc", "Sc", "Sc", "Sc", "Sc", "Rh", "Rh", "Rh", "Rh", "Rh", "Rh", "Rh", "Rh"], "cartesian_positions_angstrom": [[-3.75, 5.911, -16.557], [0.258, 3.907, -16.532], [-1.752, 9.908, -16.496], [-2.741, 2.854, -16.474], [-6.804, 4.875, -16.458], [-4.762, 8.959, -16.43], [-0.689, 6.931, -16.423], [2.268, 7.906, -16.375], [-5.772, 6.867, -14.893], [-1.734, 4.921, -14.863], [-4.76, 3.891, -14.838], [-2.743, 7.902, -14.832], [-0.784, 1.868, -14.77], [0.284, 8.919, -14.726], [1.299, 5.944, -14.731], [-3.758, 10.961, -14.709], [-3.753, 5.845, -13.598], [0.241, 3.862, -13.417], [-1.752, 9.932, -13.291], [-2.79, 3.095, -13.14], [-4.682, 8.602, -13.04], [-6.503, 4.973, -12.996], [2.327, 7.99, -12.954], [-1.005, 6.885, -12.932], [1.102, 5.778, -11.942], [-3.621, 10.582, -11.488], [-0.369, 2.142, -11.479], [0.033, 9.405, -11.388], [-4.305, 6.494, -11.255], [-1.92, 6.048, -10.284], [-6.327, 5.991, -9.924], [2.407, 6.055, -9.911], [-1.872, 9.98, -9.837], [-2.126, 1.936, -9.784], [-2.071, 4.093, -8.624], [-2.031, 7.912, -8.551], [-5.985, 8.028, -8.552], [-6.001, 4.017, -8.49], [2.034, 7.96, -8.428], [-0.051, 4.046, -7.168], [-0.054, 7.989, -7.094], [-3.989, 7.982, -7.087], [-3.983, 4.054, -7.09], [-7.985, 3.994, -7.035], [-4.007, 2.008, -5.702], [-4.007, 6.014, -5.649], [-4.007, 9.994, -5.667], [0.004, 2.038, -5.702], [-0.01, 6.0, -5.678], [2.005, 6.015, -4.253], [-2.005, 2.005, -4.253], [-2.005, 6.015, -4.253], [-2.005, 10.024, -4.253], [-6.015, 6.015, -4.253], [2.005, 8.019, -2.835], [-2.005, 4.01, -2.835], [-2.005, 8.019, -2.835], [-6.015, 4.01, -2.835], [2.005, 4.01, -2.835], [-4.01, 8.019, -1.418], [4.01, 8.019, -1.418], [0.0, 4.01, -1.418], [0.0, 8.019, -1.418], [-4.01, 4.01, -1.418], [-4.01, 10.024, 0.0], [0.0, 2.005, 0.0], [0.0, 6.015, 0.0], [-4.01, 2.005, 0.0], [-4.01, 6.015, 0.0], [-2.005, 6.015, 1.418], [-2.005, 10.024, 1.418], [-6.015, 6.015, 1.418], [2.005, 6.015, 1.418], [-2.005, 2.005, 1.418], [-2.005, 8.019, 2.835], [-6.015, 4.01, 2.835], [2.005, 4.01, 2.835], [2.005, 8.019, 2.835], [-2.005, 4.01, 2.835], [0.0, 4.01, 4.253], [0.0, 8.019, 4.253], [-4.01, 4.01, 4.253], [-4.01, 8.019, 4.253], [0.0, 0.0, 4.253], [0.033, 6.01, 5.701], [-4.005, 2.002, 5.702], [-4.038, 6.012, 5.667], [-4.023, 10.034, 5.678], [-0.001, 2.002, 5.648], [-2.02, 5.984, 7.035], [-6.052, 6.002, 7.086], [-2.035, 10.082, 7.091], [-1.96, 1.986, 7.091], [2.041, 6.066, 7.166], [-2.06, 7.995, 8.427], [-1.993, 4.001, 8.491], [-5.999, 7.995, 8.554], [-6.119, 4.04, 8.546], [2.09, 8.087, 8.62], [-0.067, 8.145, 9.783], [-4.053, 3.875, 9.832], [-3.961, 7.618, 9.911], [-0.017, 4.324, 9.922], [-3.975, 11.946, 10.275], [0.466, 2.302, 11.259], [-0.626, 9.991, 11.386], [0.128, 6.387, 11.48], [-3.457, 5.626, 11.484], [-4.255, 8.918, 11.94], [-3.148, 11.03, 12.921], [-2.042, 7.691, 12.952], [-1.046, 4.484, 12.986], [-5.441, 6.682, 13.04], [1.081, 8.8, 13.138], [-4.11, 3.754, 13.288], [1.848, 5.769, 13.413], [-0.18, 1.742, 13.602], [-3.081, 5.756, 14.71], [-4.088, 8.714, 14.724], [-1.111, 9.734, 14.724], [-0.142, 6.791, 14.774], [-6.14, 4.743, 14.826], [-2.13, 2.753, 14.84], [2.908, 7.739, 14.861], [0.845, 3.762, 14.896], [-2.128, 7.752, 16.371], [-3.102, 10.709, 16.417], [-5.085, 6.762, 16.432], [-1.148, 4.793, 16.452], [0.842, 8.753, 16.472], [-4.136, 3.754, 16.496], [1.896, 5.753, 16.528], [-0.112, 1.738, 16.559], [2.895, 7.754, 18.103], [-4.115, 8.747, 18.079], [-1.13, 9.752, 18.11], [-0.133, 6.756, 18.115], [0.886, 3.742, 18.098], [-6.131, 4.746, 18.094], [-3.13, 5.76, 18.103], [-2.129, 2.747, 18.098], [1.888, 5.748, 19.734], [-5.13, 6.752, 19.725], [-2.128, 7.754, 19.712], [-1.124, 4.749, 19.711], [-0.115, 1.742, 19.749], [-3.124, 10.761, 19.697], [-4.131, 3.748, 19.741], [0.881, 8.759, 19.709], [2.888, 7.759, 21.344], [-4.133, 8.743, 21.333], [-1.124, 9.759, 21.349], [-0.126, 6.749, 21.356], [0.891, 3.74, 21.336], [-6.125, 4.762, 21.358], [-3.138, 5.752, 21.344], [-2.124, 2.746, 21.35]]}, "structure_relaxed_in_r2scan": {"lattice_angstrom": [[4.01, 8.019, 0.0], [-8.019, 4.01, 0.0], [0.629, -5.152, 39.53]], "species": ["Sc", "Sc", "Sc", "Sc", "Sc", "Sc", "Sc", "Sc", "Rh", "Rh", "Rh", "Rh", "Rh", "Rh", "Rh", "Rh", "As", "Sc", "Sc", "Sc", "Sc", "Sc", "Sc", "Sc", "As", "As", "As", "As", "As", "Ga", "Ga", "Ga", "Ga", "Ga", "As", "As", "As", "As", "As", "Ga", "Ga", "Ga", "Ga", "Ga", "As", "As", "As", "As", "As", "Ga", "Ga", "Ga", "Ga", "Ga", "As", "As", "As", "As", "As", "Ga", "Ga", "Ga", "Ga", "Ga", "As", "As", "As", "As", "As", "Ga", "Ga", "Ga", "Ga", "Ga", "As", "As", "As", "As", "As", "Ga", "Ga", "Ga", "Ga", "Ga", "As", "As", "As", "As", "As", "Ga", "Ga", "Ga", "Ga", "Ga", "As", "As", "As", "As", "As", "Ga", "Ga", "Ga", "Ga", "Ga", "As", "As", "As", "As", "As", "Sc", "Sc", "Sc", "Sc", "Sc", "Sc", "Sc", "As", "Rh", "Rh", "Rh", "Rh", "Rh", "Rh", "Rh", "Rh", "Sc", "Sc", "Sc", "Sc", "Sc", "Sc", "Sc", "Sc", "Rh", "Rh", "Rh", "Rh", "Rh", "Rh", "Rh", "Rh", "Sc", "Sc", "Sc", "Sc", "Sc", "Sc", "Sc", "Sc", "Rh", "Rh", "Rh", "Rh", "Rh", "Rh", "Rh", "Rh"], "cartesian_positions_angstrom": [[-3.762, 5.901, -16.569], [0.248, 3.894, -16.548], [-1.759, 9.898, -16.522], [-2.757, 2.857, -16.494], [-6.802, 4.873, -16.468], [-4.772, 8.935, -16.43], [-0.705, 6.91, -16.412], [2.26, 7.903, -16.402], [-5.772, 6.844, -14.877], [-1.754, 4.91, -14.855], [-4.768, 3.873, -14.838], [-2.759, 7.892, -14.836], [-0.809, 1.874, -14.825], [0.269, 8.912, -14.792], [1.309, 5.935, -14.73], [-3.75, 10.97, -14.766], [-3.773, 5.832, -13.596], [0.214, 3.82, -13.39], [-1.755, 9.916, -13.292], [-2.826, 3.048, -13.166], [-4.667, 8.595, -13.038], [-6.535, 4.946, -13.016], [2.345, 7.987, -12.992], [-1.003, 6.876, -12.937], [1.108, 5.771, -11.95], [-3.612, 10.558, -11.42], [-0.342, 2.114, -11.395], [0.019, 9.438, -11.32], [-4.25, 6.535, -11.233], [-1.898, 6.081, -10.276], [-6.294, 5.992, -9.934], [2.42, 6.067, -9.915], [-1.857, 9.996, -9.79], [-2.136, 1.96, -9.756], [-2.055, 4.122, -8.61], [-2.031, 7.923, -8.514], [-5.986, 8.028, -8.549], [-5.989, 4.036, -8.462], [2.024, 7.969, -8.418], [-0.044, 4.046, -7.168], [-0.05, 7.994, -7.076], [-3.998, 7.988, -7.083], [-3.969, 4.063, -7.082], [-7.988, 4.0, -7.033], [-4.008, 2.015, -5.69], [-4.007, 6.022, -5.637], [-4.011, 10.001, -5.658], [0.004, 2.041, -5.694], [-0.007, 5.998, -5.666], [2.005, 6.015, -4.253], [-2.005, 2.005, -4.253], [-2.005, 6.015, -4.253], [-2.005, 10.024, -4.253], [-6.015, 6.015, -4.253], [2.005, 8.019, -2.835], [-2.005, 4.01, -2.835], [-2.005, 8.019, -2.835], [-6.015, 4.01, -2.835], [2.005, 4.01, -2.835], [-4.01, 8.019, -1.418], [4.01, 8.019, -1.418], [0.0, 4.01, -1.418], [0.0, 8.019, -1.418], [-4.01, 4.01, -1.418], [-4.01, 10.024, 0.0], [0.0, 2.005, 0.0], [0.0, 6.015, 0.0], [-4.01, 2.005, 0.0], [-4.01, 6.015, 0.0], [-2.005, 6.015, 1.418], [-2.005, 10.024, 1.418], [-6.015, 6.015, 1.418], [2.005, 6.015, 1.418], [-2.005, 2.005, 1.418], [-2.005, 8.019, 2.835], [-6.015, 4.01, 2.835], [2.005, 4.01, 2.835], [2.005, 8.019, 2.835], [-2.005, 4.01, 2.835], [0.0, 4.01, 4.253], [0.0, 8.019, 4.253], [-4.01, 4.01, 4.253], [-4.01, 8.019, 4.253], [0.0, 0.0, 4.253], [0.037, 6.01, 5.69], [-4.001, 2.002, 5.686], [-4.032, 6.015, 5.655], [-4.027, 10.032, 5.663], [0.007, 2.002, 5.633], [-2.014, 5.981, 7.028], [-6.046, 6.001, 7.077], [-2.032, 10.076, 7.071], [-1.952, 1.964, 7.075], [2.041, 6.059, 7.164], [-2.055, 8.001, 8.405], [-1.98, 3.982, 8.454], [-6.004, 7.989, 8.537], [-6.111, 4.037, 8.509], [2.117, 8.071, 8.603], [-0.046, 8.15, 9.742], [-4.038, 3.859, 9.782], [-3.956, 7.603, 9.898], [-0.021, 4.294, 9.917], [-3.946, 11.922, 10.27], [0.506, 2.248, 11.226], [-0.591, 10.001, 11.308], [0.104, 6.352, 11.372], [-3.476, 5.615, 11.41], [-4.259, 8.906, 11.93], [-3.15, 11.01, 12.917], [-2.035, 7.671, 12.975], [-1.07, 4.526, 12.992], [-5.44, 6.67, 13.023], [1.04, 8.837, 13.155], [-4.12, 3.754, 13.276], [1.807, 5.8, 13.367], [-0.184, 1.762, 13.589], [-3.064, 5.747, 14.748], [-4.093, 8.716, 14.701], [-1.111, 9.746, 14.776], [-0.129, 6.815, 14.825], [-6.144, 4.754, 14.814], [-2.142, 2.758, 14.831], [2.91, 7.761, 14.836], [0.83, 3.761, 14.861], [-2.128, 7.759, 16.38], [-3.113, 10.718, 16.387], [-5.097, 6.772, 16.408], [-1.14, 4.788, 16.447], [0.852, 8.764, 16.479], [-4.139, 3.757, 16.506], [1.897, 5.757, 16.522], [-0.112, 1.75, 16.556], [2.902, 7.763, 18.116], [-4.119, 8.752, 18.083], [-1.134, 9.76, 18.124], [-0.134, 6.754, 18.132], [0.885, 3.742, 18.114], [-6.14, 4.754, 18.109], [-3.136, 5.766, 18.115], [-2.12, 2.75, 18.122], [1.884, 5.75, 19.759], [-5.13, 6.757, 19.747], [-2.128, 7.756, 19.744], [-1.123, 4.751, 19.746], [-0.114, 1.744, 19.796], [-3.122, 10.759, 19.724], [-4.133, 3.748, 19.775], [0.88, 8.761, 19.73], [2.885, 7.764, 21.386], [-4.13, 8.749, 21.374], [-1.121, 9.764, 21.393], [-0.122, 6.762, 21.398], [0.892, 3.743, 21.382], [-6.128, 4.762, 21.412], [-3.142, 5.75, 21.389], [-2.127, 2.74, 21.393]]}}], "notes_on_the_results": {"notes": ["in cell 1 the two interfaces together are rich in the semiconductor's anions, as the search could choose among a face's endings and add atoms; a real contact with fewer to draw on could have another barrier", "the search could add or remove atoms at the chemical potentials given, as if from a reservoir, and the interface energy includes what that gained; had the two crystals been their only source, with pure elements left over, the same cells would give 1.52 J/m², or less if those elements reacted in turn", "the calculated gap is 0.2 to 0.4 eV narrower than the measured one"]}, "run_times": ["structure search with the learned potential PET-MAD, 3 runs (145 to 167 atoms): 499 to 856 s each on 16 vCPUs (AMD EPYC).", "r²SCAN relaxation in our DFT code (157 atoms): 165 s on 16 vCPUs (AMD EPYC).", "r²SCAN single point in our DFT code (157 atoms): 556 s on 60 vCPUs (AMD EPYC)."]}